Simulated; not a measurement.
{"material": "amorphous Ge₂₃In₁₈Se₅₂Te₇", "family": "selector and phase-change alloys", "design": {"base": "Se", "second": "Te", "second_percent": 7, "third": "In", "third_percent": 18, "fourth": "Ge", "fourth_percent": 23}, "nominal_atomic_percent": {"Ge": 23.0, "In": 18.0, "Se": 52.0, "Te": 7.0}, "method": "One cell of this glass, which learned potentials quenched from the melt and DFT then relaxed. One cell's values scatter about the glass's. The melts were cooled under a load, which was chosen to bring six trial glasses near their measured densities. So fast a quench leaves more disorder than a real glass has, and the composition may really crystallise or unmix. VASP then calculated the cells in r²SCAN+rVV10 at one k-point, without spin. A cell counts as relaxed if no force is over 0.15 eV/Å. A learned potential proposes how the ions follow a strain or a field, and directions in which it slides are pinned. That can leave one cell's modulus a fifth too high. The moduli are Voigt's averages, an upper bound. Neighbours are counted within 0.4 Å of the sum of their covalent radii but not across four-membered rings, and their means are over the atoms. The mean bond length averages each kind of bond's median. The formation energy is from the elements' crystals and molecules, whose runs had their own cutoff and k-meshes, with no correction. The electrons' responses are plain r²SCAN's. The spectrum is of independent electrons on a finer mesh, with the empty bands raised by HSE06's shift. Tauc's line is fitted where α is 100,000 to 400,000 per cm. The index is at 1550 nm, from that spectrum alone. The index leaves out the defects' absorption, below the Tauc gap or under 0.25 eV in r²SCAN. A nearly gapless cell's index can be a fifth from the others'.", "check_against_measurements": {"summary": "Against measurements on chalcogenide films and glasses, this method's mean error, and its root-mean-square error in a change, were: density 3% low and 4% (32 cases, and 1 with no value); Young's modulus 14% low and 20% (32 cases); index 7% high and 11% (18 cases); dielectric constant κ 4% high and 24% (8 cases, and 2 with no value); Tauc gap 22% low and 29% (27 cases). Over amorphous materials of all sorts, they were 1% high and 2% for 50 bond lengths, and 1% high and 13% for 53 coordination numbers. Between like materials the Tauc gap did no better than predicting no change. There were too few cases to judge dielectric constant κ. No formation energy or thermal conductivity was compared.", "properties": {"density": {"bar": "met", "least_change_taken_as_resolved": "10%"}, "Young's modulus": {"bar": "missed, with an error in a change of 20%, against a bar of 13% and 44% for predicting no change", "least_change_taken_as_resolved": "22%"}, "refractive index": {"bar": "missed, with an error in a change of 11%, against a bar of 3.5% and 22% for predicting no change", "least_change_taken_as_resolved": "13%"}, "mean bond length": {"bar": "missed, with an error in a change of 2.7% among films, against a bar of 2% and 22% for predicting no change", "least_change_taken_as_resolved": "4%"}, "mean coordination number": {"bar": "missed, with an error in a change of 13% (15% among films), against a bar of 10% and 69% for predicting no change", "least_change_taken_as_resolved": "17%"}}, "failed": {"Tauc gap, between like materials": "an error in a change of 29%, against a bar of 9% and 24% for predicting no change"}}, "atoms_in_the_cell": {"Ge": 23, "In": 18, "Se": 52, "Te": 7}, "density_g_per_cm3": 5.125, "youngs_modulus_gpa": 28.045, "mean_coordination": 3.28, "mean_bond_length_angstrom": 2.6, "formation_energy_ev_per_atom": -0.329, "static_dielectric_constant": 17.909, "refractive_index": 3.02, "tauc_gap_ev": 1.17, "bulk_modulus_gpa": 22.323, "shear_modulus_gpa": 10.865, "electronic_dielectric_constant": 8.619, "hse06_gap_between_levels_at_gamma_ev": 1.425, "failures": [], "structure_from_the_learned_potential": {"cubic_cell_side_angstrom": 14.095, "positions_angstrom": {"Ge": [[6.071, 13.686, 2.444], [11.02, 10.469, 13.759], [6.879, 1.436, 13.513], [8.55, 9.302, 11.837], [0.618, 7.411, 7.647], [8.806, 12.387, 5.155], [11.066, 9.787, 3.322], [10.448, 1.628, 12.614], [4.183, 8.548, 1.627], [4.845, 5.844, 10.033], [13.74, 0.875, 7.325], [4.572, 5.978, 4.44], [8.098, 4.556, 5.683], [13.421, 9.439, 4.705], [3.741, 14.058, 7.112], [11.474, 3.309, 6.139], [5.218, 8.413, 13.043], [10.528, 5.613, 3.696], [13.247, 3.359, 2.894], [7.607, 10.511, 8.594], [3.908, 4.767, 13.852], [1.396, 8.029, 4.229], [1.564, 1.664, 2.029]], "In": [[4.444, 3.093, 7.222], [8.215, 5.092, 11.247], [10.894, 12.22, 7.955], [7.608, 6.732, 7.21], [0.517, 10.849, 8.039], [2.278, 11.11, 13.549], [11.027, 3.155, 9.635], [0.013, 8.255, 0.391], [11.288, 6.493, 12.336], [1.028, 7.554, 11.179], [8.244, 7.477, 1.244], [5.407, 10.024, 5.824], [2.621, 12.096, 3.526], [13.718, 13.028, 1.365], [12.828, 13.842, 10.938], [9.509, 0.02, 1.725], [4.031, 2.398, 10.924], [3.429, 1.062, 0.178]], "Se": [[5.834, 6.805, 2.284], [12.516, 2.52, 11.768], [1.423, 3.587, 3.497], [9.899, 2.347, 0.696], [9.252, 5.597, 13.751], [0.468, 11.43, 5.509], [9.046, 8.819, 7.803], [8.802, 2.345, 11.031], [8.241, 12.659, 7.548], [3.431, 9.484, 4.061], [13.678, 5.979, 13.051], [7.454, 13.205, 0.357], [3.945, 12.597, 1.306], [6.956, 7.746, 11.091], [5.802, 3.824, 5.112], [2.31, 3.172, 12.834], [3.223, 6.942, 12.549], [11.329, 12.271, 1.924], [10.681, 13.398, 12.407], [5.223, 7.344, 6.4], [13.249, 3.299, 7.742], [2.135, 8.914, 8.718], [3.109, 4.151, 9.167], [1.602, 6.248, 5.822], [12.632, 11.286, 9.683], [14.006, 6.071, 9.404], [6.862, 4.793, 8.877], [1.004, 0.779, 9.528], [12.31, 5.423, 2.174], [10.469, 5.712, 9.938], [4.587, 12.748, 5.327], [0.193, 9.741, 12.325], [2.48, 1.665, 6.112], [11.616, 8.527, 1.144], [8.773, 4.082, 3.399], [11.527, 0.539, 8.662], [5.514, 0.989, 8.338], [8.22, 11.382, 10.719], [11.384, 5.646, 5.899], [0.782, 14.007, 3.535], [11.148, 11.997, 5.399], [8.485, 0.407, 4.148], [10.845, 8.928, 11.471], [5.303, 10.335, 8.399], [12.788, 8.631, 6.92], [8.371, 9.893, 0.077], [9.379, 7.672, 3.702], [11.963, 1.943, 4.299], [0.873, 10.618, 1.745], [4.862, 0.269, 12.155], [13.473, 1.997, 0.982], [5.658, 4.319, 12.009]], "Te": [[0.866, 13.559, 13.0], [2.47, 12.807, 9.128], [1.972, 6.849, 1.93], [4.426, 10.619, 11.891], [7.428, 10.568, 3.918], [9.181, 2.586, 7.125], [5.519, 2.313, 1.7]]}}, "structure_relaxed_by_dft": {"cubic_cell_side_angstrom": 14.146, "positions_angstrom": {"Ge": [[6.18, 13.738, 2.44], [10.897, 10.376, 13.898], [6.919, 1.282, 13.418], [8.13, 9.729, 12.104], [0.578, 7.446, 7.504], [8.693, 12.455, 5.132], [11.163, 9.872, 3.376], [10.537, 1.612, 12.669], [4.638, 8.574, 1.454], [4.833, 5.858, 10.093], [13.73, 0.77, 7.414], [4.663, 6.024, 4.356], [8.109, 4.626, 5.72], [13.543, 9.568, 4.58], [3.754, 0.081, 7.171], [11.532, 3.276, 6.194], [4.959, 8.109, 13.013], [10.639, 5.657, 3.821], [13.332, 3.374, 2.929], [7.639, 10.788, 8.38], [3.866, 4.653, 13.768], [1.498, 8.163, 4.11], [1.6, 1.693, 2.0]], "In": [[4.493, 3.324, 7.291], [8.198, 5.066, 11.408], [10.64, 12.209, 8.325], [7.595, 6.807, 7.293], [0.495, 10.871, 7.995], [2.387, 11.179, 13.683], [11.026, 3.202, 9.675], [0.067, 8.278, 0.346], [11.191, 6.64, 12.485], [0.815, 7.571, 11.078], [8.457, 7.389, 1.395], [5.401, 10.073, 5.949], [2.669, 12.162, 3.652], [13.805, 13.039, 1.412], [12.902, 13.849, 10.965], [9.61, 14.043, 1.621], [4.003, 2.27, 10.806], [3.475, 1.015, 0.192]], "Se": [[5.998, 6.597, 2.178], [12.584, 2.491, 11.765], [1.486, 3.652, 3.428], [10.039, 2.281, 0.726], [9.316, 5.473, 13.94], [0.427, 11.574, 5.48], [8.997, 8.981, 7.574], [8.855, 2.335, 11.104], [7.741, 12.944, 7.219], [3.496, 9.594, 4.135], [13.647, 6.046, 13.022], [7.503, 13.143, 0.322], [3.988, 12.64, 1.38], [6.913, 7.578, 11.502], [5.846, 3.829, 5.081], [2.295, 3.025, 12.787], [3.071, 6.682, 12.245], [11.474, 12.344, 2.231], [10.776, 13.42, 12.53], [5.215, 7.345, 6.389], [13.299, 3.22, 7.804], [2.111, 8.879, 8.642], [3.017, 4.255, 9.202], [1.559, 6.301, 5.657], [12.784, 11.361, 9.733], [13.834, 6.165, 9.23], [6.907, 4.775, 8.881], [1.033, 0.716, 9.577], [12.399, 5.456, 2.264], [10.418, 5.768, 10.058], [4.636, 12.857, 5.455], [0.314, 9.79, 12.366], [2.531, 1.785, 6.171], [11.743, 8.508, 1.235], [8.88, 4.117, 3.481], [11.495, 0.521, 8.719], [5.449, 1.164, 8.522], [8.8, 11.771, 10.192], [11.501, 5.631, 6.022], [0.856, 14.119, 3.546], [10.94, 11.924, 5.732], [8.568, 0.399, 4.01], [10.575, 9.044, 11.688], [5.356, 10.309, 8.565], [12.846, 8.739, 6.786], [8.45, 9.86, 0.572], [9.503, 7.71, 3.852], [12.015, 1.956, 4.311], [0.909, 10.666, 1.767], [4.863, 0.164, 12.196], [13.536, 2.017, 0.993], [5.631, 4.173, 11.948]], "Te": [[0.891, 13.581, 13.085], [2.514, 12.812, 9.096], [2.217, 7.018, 1.783], [4.602, 10.516, 12.094], [7.286, 10.632, 3.88], [9.204, 2.635, 7.189], [5.667, 2.32, 1.543]]}}, "run_times": ["melt and quench on a learned NEP in LAMMPS, and an anneal on PET-MAD-S 1.6, 6 runs (100 atoms): 1,147 to 1,335 s each on 4 vCPUs (AMD EPYC).", "r²SCAN+rVV10 relaxation in VASP, 6 runs (100 atoms): 540 to 1,270 s each on 16 vCPUs (AMD EPYC, Intel Xeon).", "r²SCAN response to a field in VASP, 4 runs (100 atoms): 925 to 2,789 s each on 16 vCPUs (AMD EPYC, Intel Xeon).", "r²SCAN+rVV10 force constants in VASP, 4 runs (100 atoms): 480 to 685 s each on 16 vCPUs (AMD EPYC, Intel Xeon).", "r²SCAN+rVV10 elastic constants in VASP, 6 runs (100 atoms): 755 to 1,058 s each on 16 vCPUs (AMD EPYC, Intel Xeon).", "HSE06 levels in VASP, 4 runs (100 atoms): 171 to 304 s each on 16 vCPUs (AMD EPYC, Intel Xeon).", "r²SCAN optical spectrum in VASP, 4 runs (100 atoms): 353 to 592 s each on 16 vCPUs (AMD EPYC, Intel Xeon)."]}